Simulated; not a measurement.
{"formula": "NaS2", "space_group": "I-42d", "property": "point defect", "of": {"defect": "As on S's site", "site": ["S", "16e", 0.1171, 0.6468, 0.6483]}, "method": {"name": "HSE06 supercell at one k-point, with the atoms held where r²SCAN left them after a search in PBEsol, and corrected for its size", "program": "VASP 6.6.1, with our DFT code for the band gap and the permittivities, and pydefect 0.10.1 for the correction"}, "notes": ["Charges from +1 to −1 were calculated, in a supercell of 48 atoms whose images lie 9.6 Å apart. There, at one mean-value k-point, away from Γ, VASP relaxed eleven defect structures with PBEsol, and then, with r²SCAN, the best at each charge that the defect held. A relaxation stops, often at its first step in the second functional, once it is predicted to gain under 4 meV more in the first or 8 meV in the second, and that gain is counted. One that runs out of steps may have up to 50 meV left. The size correction (after Kumagai and Oba) uses a static permittivity of 8.0 to 8.7 by axis. Of two sites it is on the one that is lowest at a charge of −1, by 1.26 eV in PBEsol. Its other charges were started only there, and on another site its levels may differ.", "Only the nearest neighbours are listed, so longer bonds may be left out.", "The remaining notes are on the crystal's structure and ground state.", "The gap in r²SCAN is typically 20 to 30% too narrow, by our tests."], "caution": "Some of these results are doubtful; see the notes after them.", "structure": {"cell": {"a": 9.622, "c": 11.714}, "sites": [["Na", "8c", 0, 0, 0.1747], ["Na", "8d", 0.2708, 0.25, 0.125], ["S", "16e", 0.0325, 0.2531, 0.2968], ["S", "16e", 0.1171, 0.6468, 0.6483]], "relaxed_in": "r²SCAN", "starting_structure": "a measured one from the Crystallography Open Database"}, "values": {"host_band_gap_eV": 3.09, "stable_charges": [1, 0, -1], "transition_levels": [{"charges": "+1/0", "above_valence_band_eV": 0.88, "below_conduction_band_eV": 2.21}, {"charges": "0/-1", "above_valence_band_eV": 1.78, "below_conduction_band_eV": 1.31}]}, "ground_state": {"method": "r²SCAN", "program": "our DFT code", "energy_above_hull_meV_per_atom": 0, "magnetic_order": "none"}, "notes_on_the_results": {"notes": ["VASP then ran HSE06 on three of the defect's structures and on the perfect cell, with the atoms held. Those are the states that were stable in r²SCAN or might become so, and the hybrid hasn't tested any other charge. The valence-band top is the perfect cell's highest level, moved by r²SCAN's step from its k-point to the true top, and the gap of 3.1 eV is HSE06's by our DFT code.", "As the Fermi level rises through the gap, the defect's charge goes from +1 to 0, then −1. (+1/0) lies 0.88 eV above the valence-band top and 2.21 eV below the conduction-band bottom. (0/−1) lies 1.78 eV above the valence-band top and 1.31 eV below the conduction-band bottom.", "Counting from the valence-band top, the study from r²SCAN's energies, in the same gap, has (+1/0) at 0.81 eV; (0/−1) at 1.74 eV.", "At a charge of −1, it has 2 S at 2.23 to 2.28 Å, where S had 2 S at 2.07 Å. At a charge of 0, with one unpaired electron and 62% of the atoms' spin on one As, it has 2 S at 2.18 to 2.27 Å, where S had 2 S at 2.07 Å, and lies 0.3 Å off the site. At a charge of +1, it has 3 S at 2.13 to 2.35 Å, where S had 2 S at 2.07 Å, and lies 0.3 Å off the site, and one S atom has moved 0.9 Å towards the defect's site.", "HSE06 often makes so wide a gap too narrow, by a few tenths of an eV or, in the widest, by over 2 eV, so levels may lie further from one edge or both than is given, and one just inside the true gap may be missed."], "on_the_method": {"known_error": "Only two deep acceptors' levels were checked, which were 0.06 and 0.13 eV deeper than measured."}}, "run_times": {"this_property": ["Our DFT code, r²SCAN single point (24 atoms, 16 k-points): 11 s on 4 vCPUs (Intel Xeon).", "Our DFT code, HSE06 single point with band energies (24 atoms, 16 k-points, bands at 5 k-points): 3.3 min on 16 vCPUs (Intel Xeon).", "Our DFT code, r²SCAN single point with band energies (24 atoms, 45 k-points, bands at 4 k-points): 13 s on 4 vCPUs (Intel Xeon).", "Our DFT code, r²SCAN DFPT Γ-point phonons, permittivity and Born charges with their ground state (24 atoms, 3×3×3 k-mesh, further k-points of its own for the field's response): 56 s on 16 vCPUs (Intel Xeon).", "pydefect, finite-size charge corrections, 12 runs: 2 s each on 4 vCPUs (Intel Xeon), summing to 24 s.", "Its runs, timed or not, include those on the perfect crystal, and the semilocal search for the defect's structures."]}}